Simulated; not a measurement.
{"formula": "GaAsSeS3", "space_group": "P1", "property": "electric field gradients and quadrupole couplings", "method": {"name": "r²SCAN+rVV10", "program": "dft", "known_error": "In our tests on 74 crystals, 83 quadrupole couplings of various elements lay typically 10% from the measured ones, and within 25% four times in five, though small ones can be far off."}, "notes": ["The gradients are for atoms at rest. Vzz is the tensor's principal value of largest size. A coupling is the size of eQVzz/h, for the isotope's tabulated quadrupole moment Q (Stone, IAEA, INDC(NDS)-0833, 2021). A site's number counts its element's sites in the structure's order.", "The remaining notes are on the crystal's structure and ground state.", "The gap in r²SCAN+rVV10 is typically 20 to 30% too narrow, by our tests."], "caution": "Some of these results are doubtful; see the notes after them.", "values": {"sites": {"Ga": {"Vzz_1e21_V_per_m2": 2.39, "asymmetry": 0.18, "isotope": "69Ga", "quadrupole_coupling_size_MHz": 9.89, "highest_NQR_line_MHz": 4.97}, "As": {"Vzz_1e21_V_per_m2": -1.45, "asymmetry": 0.34, "Vzz_axis": "towards a neighbouring Se", "isotope": "75As", "quadrupole_coupling_size_MHz": 10.9, "highest_NQR_line_MHz": 5.57}, "Se": {"Vzz_1e21_V_per_m2": 47.0, "asymmetry": 0.88}, "S1": {"Vzz_1e21_V_per_m2": 19.6, "asymmetry": 0.8, "isotope": "33S", "quadrupole_coupling_size_MHz": 32.9, "highest_NQR_line_MHz": 18.1}, "S2": {"Vzz_1e21_V_per_m2": 19.7, "asymmetry": 0.85, "isotope": "33S", "quadrupole_coupling_size_MHz": 33.1, "highest_NQR_line_MHz": 18.4}, "S3": {"Vzz_1e21_V_per_m2": 19.9, "asymmetry": 0.84, "isotope": "33S", "quadrupole_coupling_size_MHz": 33.4, "highest_NQR_line_MHz": 18.6}}}, "structure": {"cell": {"a": 5.546, "b": 5.633, "c": 6.05, "alpha": 116.63, "beta": 117.24, "gamma": 90.12}, "sites": [["Ga", "1a", 0, 0, 0], ["As", "1a", 0.2551, 0.761, 0.5051], ["Se", "1a", 0.8611, 0.3949, 0.2396], ["S", "1a", 0.1485, 0.1177, 0.7575], ["S", "1a", 0.3689, 0.8701, 0.2549], ["S", "1a", 0.6107, 0.645, 0.7554]], "relaxed_in": "r²SCAN+rVV10", "starting_structure": "a calculated one from the Open Quantum Materials Database"}, "ground_state": {"method": "r²SCAN+rVV10", "program": "dft", "energy_above_hull_meV_per_atom": 87, "magnetic_order": "none"}, "notes_on_the_results": {"notes": ["By Löwdin's projections, As's p orbital along the axis of Vzz holds 0.95 electrons, and the two across it 0.91 each on average. These counts move charge from anions to cations, so they compare only between sites with like neighbours, and to about 0.03 electron. In our tests an imbalance of under 0.2 electron followed the gradient poorly.", "Where the asymmetry is near 1, Vzz's sign and axis say little."]}, "run_times": {"this_property": ["r²SCAN+rVV10 single point with electric field gradients (6 atoms, 294 k-points): 10 s on 16 vCPUs (AMD EPYC).", "r²SCAN+rVV10 single point (6 atoms, 294 k-points): 13 s on 16 vCPUs (AMD EPYC).", "Together these used 6.1 vCPU-minutes."]}}